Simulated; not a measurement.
{"formula": "MgZn3O4", "space_group": "Pmn2_1", "property": "lattice thermal conductivity", "of": {"temperature_K": 300}, "method": {"name": "the phonons' Boltzmann equation with three-phonon, four-phonon and isotope scattering, and wave-like tunnelling between branches, on forces from r²SCAN", "program": "The DFT code, phono3py 4.13 and FourPhonon 1.3, with our own scripts for the force constants", "known_error": "In our test of r²SCAN near 300 K on 44 crystals that are bonded in three dimensions, it lay typically 13% above single crystals' measured values and 50% above polycrystals', and one in ten was off by a factor of 2."}, "notes": ["Mg and Zn are ordered here on sites with like surroundings, over which a real sample may mix them at random. The conductivity is the ordered model's. Scattering by disorder is left out, so the disordered alloy's may be several times lower, above all where it mixes unlike masses.", "The conductivity is a mean over directions, for the perfect lattice as it is at 0 K, whether or not that survives to this temperature.", "The force constants were fitted to the forces in 86 randomly displaced supercells, with Born charges found by perturbation theory with r²SCAN.", "The strongest bonds set the cubic forces' share, which says little of a loosely held atom.", "The carriers' medians are weighted by the heat that each mode carries, and that of the free path needn't be the product of the other two. These medians follow whichever modes still carry the heat, so more scattering can raise them.", "Branches are counted from the lowest at each wavevector.", "The phonons' mesh has 441 wavevectors, and a listed mode's share of the heat is that of all its equivalent wavevectors together. The modes nearest Γ also stand for the longer waves that the mesh misses, so their shares, and those of the lowest frequencies, depend on the mesh.", "Tunnelling between branches is in the conductivity, and is left out of the shares of the heat and of the medians. Tunnelling isn't calculated again for any figure in grains, with one isotope or without four-phonon scattering.", "The grains' walls are taken to scatter every phonon.", "Wavevectors q are in the reciprocal axes of the conventional cell.", "The remaining notes are on the crystal's structure and ground state.", "The gap of an oxide of Zn, Cd, In or tetravalent Sn in r²SCAN is often half the real one."], "values": {"conductivity_W_per_m_K": 28, "conductivity_by_axis_W_per_m_K": {"a": 26, "b": 26, "c": 30}, "isotopically_pure_conductivity_W_per_m_K": 30, "conductivity_in_100_nm_grains_W_per_m_K": 12, "lattice_thermal_diffusivity_mm2_per_s": 10, "isochoric_heat_capacity_MJ_per_m3_K": 2.74, "heat_carriers": {"median_free_path_nm": 140, "median_speed_km_per_s": 2.8, "median_lifetime_ps": 44, "percent_of_heat_capacity_that_carries_half_the_heat": 1.1}, "frequency_below_which_heat_is_carried_cm-1": {"50%": 68, "90%": 127}, "percent_of_heat_by_frequency_cm-1": {"0 to 40": 19, "40 to 60": 21, "60 to 80": 25, "80 to 100": 18, "100 to 120": 7, "120 to 140": 4, "140 to 160": 2, "160 to 180": 2, "over 180": 3}, "percent_of_heat_by_branch": {"1": 26, "2": 28, "3": 25, "4": 5, "5": 3, "6": 1, "7 to 48": 12}, "modes_that_carry_the_most_heat": [{"branch": 3, "at": "q = (1/7, 0, 0)", "equivalent_wavevectors": 2, "frequency_cm-1": 46, "speed_km_per_s": 6.2, "lifetime_ps": 140, "percent_of_heat": 3.3}, {"branch": 3, "at": "q = (0, 1/7, 0)", "equivalent_wavevectors": 2, "frequency_cm-1": 54, "speed_km_per_s": 6.2, "lifetime_ps": 110, "percent_of_heat": 3.2}, {"branch": 3, "at": "q = (0, 0, 1/9)", "equivalent_wavevectors": 2, "frequency_cm-1": 50, "speed_km_per_s": 6.8, "lifetime_ps": 100, "percent_of_heat": 2.8}, {"branch": 3, "at": "q = (1/7, 1/7, 1/9)", "equivalent_wavevectors": 8, "frequency_cm-1": 82, "speed_km_per_s": 5.8, "lifetime_ps": 39, "percent_of_heat": 2.7}, {"branch": 3, "at": "q = (1/7, 0, 1/9)", "equivalent_wavevectors": 4, "frequency_cm-1": 63, "speed_km_per_s": 6.0, "lifetime_ps": 68, "percent_of_heat": 2.7}, {"branch": 3, "at": "q = (1/7, 1/7, 0)", "equivalent_wavevectors": 4, "frequency_cm-1": 70, "speed_km_per_s": 6.0, "lifetime_ps": 63, "percent_of_heat": 2.7}, {"branch": 3, "at": "q = (0, 1/7, 1/9)", "equivalent_wavevectors": 4, "frequency_cm-1": 68, "speed_km_per_s": 6.1, "lifetime_ps": 59, "percent_of_heat": 2.6}, {"branch": 2, "at": "q = (0, 1/7, 1/9)", "equivalent_wavevectors": 4, "frequency_cm-1": 36, "speed_km_per_s": 4.0, "lifetime_ps": 92, "percent_of_heat": 1.7}], "heat_capacity_weighted_anharmonic_linewidth_percent_of_frequency": 1.0, "cubic_forces_at_classical_thermal_displacements_percent_of_harmonic": 21, "four_phonon_percent_of_heat_carrying_phonons_scattering": 8, "tunnelling_percent_of_conductivity": 1}, "structure": {"cell": {"a": 6.486, "b": 5.617, "c": 5.187}, "sites": [["Mg", "2a", 0, 0.1659, 0], ["Zn", "2a", 0, 0.8307, 0.4997], ["Zn", "4b", 0.2499, 0.3342, 0.5], ["O", "2a", 0, 0.1657, 0.6195], ["O", "2a", 0, 0.8339, 0.1175], ["O", "4b", 0.2487, 0.3326, 0.1178]], "relaxed_in": "r²SCAN", "starting_structure": "a calculated one from the Alexandria database"}, "ground_state": {"method": "r²SCAN", "program": "dft", "energy_above_hull_meV_per_atom": 24, "magnetic_order": "none"}, "notes_on_the_results": {"notes": ["The conductivity would be 9% higher without four-phonon scattering, and unchanged in the relaxation-time approximation.", "Our own correction for the longest sound waves, which phono3py's mesh samples poorly, gives 14% of the conductivity.", "A separate calculation of its harmonic spectrum, by frozen waves, found no imaginary mode at its own wavevectors."]}, "run_times": {"this_property": ["Drawing of randomly displaced supercells: 2 s on 4 vCPUs (AMD EPYC).", "r²SCAN single point, 90 runs: from 8 s (64 atoms, 2×2×2 k-mesh) to 29 s (80 atoms, 18 k-points) on 16 vCPUs (AMD EPYC), summing to 20 min.", "r²SCAN DFPT permittivity and Born charges with their ground state (16 atoms, 96 k-points, further k-points of its own for the field's response): 46 s on 16 vCPUs (AMD EPYC).", "phono3py and FourPhonon, phonon Boltzmann transport with three-phonon scattering and randomly sampled four-phonon processes, after a fit of force constants to given forces (16 atoms, 441 three-phonon q-points): 3.0 min on 16 vCPUs (Intel Xeon).", "Together these used 6.5 vCPU-hours."]}}